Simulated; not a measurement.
{"formula": "SrCa2CrF8", "space_group": "Pmmm", "property": "orbital make-up of the electronic states", "method": {"name": "r²SCAN+U (U = 1 eV on Cr), with Löwdin's projections of the states", "program": "our DFT code", "known_error": "In our tests on eleven compounds of Cr to Ni, VASP's U, which acts on other orbitals than our DFT code's, gave the d states 1 to 9 points more of the valence edge, in one made the lowest empty state another band's, and moved the d states' centre up by up to 0.4 eV and the anion's p down by up to 0.6 in the five where those were compared, while another choice of orbitals often changes a share by 10 to 60% of itself."}, "notes": ["Our DFT code projects the states on free atoms' orbitals, made orthogonal by Löwdin's method, and our own script averages over energy, so counts and shares are approximate.", "A shell's centre is the mean energy of the middle 80% of its filled states, over all its element's atoms, and its marks are the means around their 10% and 90% points. Its count includes its share of the bonds, so a formally empty shell has one too.", "What a shell has below the lowest energy that is counted, as in the 2s bands of N, O and F, is left out, so its count can be short.", "Energies are from the valence-band top, and states are counted down to −12 eV. A shell may have gaps between its marks, so its centre is a mean and needn't be a level. Weight in a distant band can pull a mark far out, and the centre too.", "The U lowers the filled states of the shell that it acts on and raises the empty ones, so these figures depend on its size.", "The shares of the highest filled and the lowest empty state are means over any states that are degenerate with them. Those within 0.3 eV can differ, since a flatter band nearby can outweigh that state.", "The rest of the states lies in shells that aren't named, such as most elements' outer s, or in no orbital, as between the atoms. Most metals' empty p shells aren't projected on, so their neighbours' counts and shares take in part of that weight.", "The empty d shells of Sr and Ca are projected on for the shares, and not for the counts.", "The d shells of Sr and Ca are wide enough to take in part of the neighbours' states, so their weight in the filled states can be too high.", "The remaining notes are on the crystal's structure and ground state.", "In our tests on five chlorides and bromides, the gap in r²SCAN with a U was up to 1.5 eV too narrow. We have tested no fluoride, whose gap may be several eV too narrow.", "r²SCAN+U can choose the wrong magnetic order, or give one to a crystal that really has none."], "caution": "The crystal's structure or ground state is in some doubt; see the notes after the results.", "values": {"filled_shells": {"Cr 3d": {"electrons_per_atom": 4.2, "centre_eV": -1.37, "lower_mark_eV": -5.8, "upper_mark_eV": 0.0}, "F 2p": {"electrons_per_atom": 5.8, "centre_eV": -5.49, "lower_mark_eV": -6.5, "upper_mark_eV": -4.3}}, "shares_within_0.3_eV_of_the_valence_band_top_percent": {"Cr 3d": 84, "F 2p": 12, "the rest": 4}, "shares_within_0.3_eV_of_the_conduction_band_bottom_percent": {"Cr 3d": 84, "F 2p": 10, "Ca 3d": 1, "the rest": 5}, "shares_of_the_highest_filled_state_percent": {"Cr 3d": 84, "F 2p": 12, "the rest": 3}, "shares_of_the_lowest_empty_state_percent": {"Cr 3d": 84, "F 2p": 9, "Ca 3d": 1, "the rest": 6}}, "structure": {"cell": {"a": 4.042, "b": 5.463, "c": 7.432}, "sites": [["Sr", "1a", 0, 0, 0], ["Ca", "2t", 0.5, 0.5, 0.2647], ["Cr", "1c", 0, 0, 0.5], ["F", "2o", 0.5, 0.2603, 0], ["F", "2p", 0.5, 0.2459, 0.5], ["F", "4u", 0, 0.2484, 0.2781]], "relaxed_in": "r²SCAN+U (U = 1 eV on Cr)", "starting_structure": "a calculated one from the Alexandria database"}, "ground_state": {"method": "r²SCAN+U", "program": "our DFT code", "energy_above_hull_meV_per_atom": 79, "magnetic_order": "antiferromagnetic"}, "notes_on_the_results": {"notes": ["The remaining notes are on the crystal's structure and ground state.", "The electrons with a U may settle in several states, and this is the lowest that a search found in this cell."]}, "run_times": {"this_property": ["Our DFT code, r²SCAN+U single point with density of states, 2 runs (24 atoms, 5×5×5 k-mesh, 10×10×10 k-mesh for the density of states, spin-polarised): 37 to 60 s each on 16 vCPUs (AMD EPYC).", "Of these, the runs added for the analysis of the shells (methods run: r²SCAN+U) used 16 vCPU-minutes.", "Of these, the runs added for the analysis of the band edges (methods run: r²SCAN+U) used 9.9 vCPU-minutes.", "A calculation may also rest on runs that weren't added for it."]}}